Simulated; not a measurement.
{"formula": "Ni3Ti3Te2O16", "space_group": "Cm", "property": "magnetic ordering temperature, exchange couplings and magnons", "method": {"name": "r²SCAN+U (U = 2.4 eV on Ni and 1.4 eV on Ti) fit to collinear orders' energies, with a classical Monte Carlo", "program": "The DFT code and UppASD 6.0.2", "known_error": "On oxides and fluorides with a U it was mostly too low, and came within a quarter of the measured ordering temperature for 7 of 9 in our first test but only 1 of 11 in a second, where it gave 0.1 to 2 times the measured one, and it was far too high for a ferromagnetic iodide."}, "notes": ["These values belong to the calculated collinear order, which may well not be the real one, and another order would have others.", "The couplings are from the energies of collinear orders, with the relaxed crystal held. 24 runs were made, in cells of up to 48 atoms. The k-meshes have 40 to 75 points.", "The model leaves out anisotropy, which can hold a collinear order against a small gain.", "The Curie–Weiss temperature is much rougher than an ordering temperature, and can have the wrong sign where couplings compete.", "A coupling's neighbours are the number of such pairs that an atom of its first site has, on average.", "With a U the couplings and magnons may still be too strong. Classical spins order too low, which can hide that in the temperature.", "An element's sites are numbered as they come in the structure.", "The values leave out spin–orbit coupling.", "The remaining notes are on the crystal's structure and ground state.", "In our tests on oxides of divalent Mn or Ni, the gap in r²SCAN with a U was mostly too narrow, by up to 1.8 eV.", "r²SCAN+U can choose the wrong magnetic order, or give one to a crystal that really has none."], "caution": "Some of these results are doubtful; see the notes after them.", "structure": {"cell": {"a": 10.315, "b": 5.848, "c": 9.12, "beta": 90.9}, "sites": [["Ni", "2a", 0, 0, 0], ["Ni", "4b", 0.0824, 0.2536, 0.5023], ["Ti", "2a", 0.3303, 0, 0.5121], ["Ti", "4b", 0.2579, 0.2512, 0.0043], ["Te", "2a", 0.5099, 0, 0.7782], ["Te", "2a", 0.8461, 0, 0.2832], ["O", "2a", 0.0089, 0, 0.3867], ["O", "2a", 0.1632, 0, 0.5951], ["O", "2a", 0.1769, 0, 0.093], ["O", "2a", 0.3546, 0, 0.9005], ["O", "2a", 0.5058, 0, 0.4069], ["O", "2a", 0.6468, 0, 0.6306], ["O", "2a", 0.6979, 0, 0.1421], ["O", "2a", 0.8231, 0, 0.895], ["O", "4b", 0.0891, 0.2639, 0.8904], ["O", "4b", 0.2687, 0.2619, 0.397], ["O", "4b", 0.4066, 0.2767, 0.1432], ["O", "4b", 0.4249, 0.2145, 0.6444]], "relaxed_in": "r²SCAN+U (U = 2.4 eV on Ni and 1.4 eV on Ti)", "starting_structure": "a calculated one from the Alexandria database"}, "values": {"curie_temperature_K": null, "mean_field_temperature_K": null, "curie_weiss_temperature_K": 22, "model_keeps_the_order": false, "magnon_bandwidth_meV": null, "mean_spins_with_what_they_induce_μB": {"Ni1": 2.0, "Ni2": 1.0}, "chief_couplings": [{"pair": "Ni2–Ni2", "distance_Å": 2.88, "neighbours": 1, "J_meV": 9.6}, {"pair": "Ni2–Ni2", "distance_Å": 2.97, "neighbours": 1, "J_meV": 4.4}, {"pair": "Ni2–Ni2", "distance_Å": 5.93, "neighbours": 2, "J_meV": 2.1}, {"pair": "Ni1–Ni2", "distance_Å": 4.88, "neighbours": 2, "J_meV": 0.13}, {"pair": "Ni1–Ni2", "distance_Å": 6.37, "neighbours": 2, "J_meV": 0.6}, {"pair": "Ni1–Ni2", "distance_Å": 6.37, "neighbours": 4, "J_meV": 0.37}, {"pair": "Ni1–Ni2", "distance_Å": 6.5, "neighbours": 2, "J_meV": -0.27}, {"pair": "Ni1–Ni1", "distance_Å": 5.85, "neighbours": 2, "J_meV": -1.0}, {"pair": "Ni1–Ni1", "distance_Å": 5.93, "neighbours": 4, "J_meV": -0.29}]}, "ground_state": {"method": "r²SCAN+U", "program": "dft", "energy_above_hull_meV_per_atom": 123, "magnetic_order": "ferromagnetic", "kind_of_order_is_decided_in_this_method": false}, "notes_on_the_results": {"notes": ["They are fitted to E = −Σ J e·e over pairs of unit vectors, so a positive J favours parallel spins. There are 14 couplings, out to 6.5 Å, which take in those of longer bonds. Of the couplings, 4 are too small to tell from none, and taken as none. The fit misses the energies by 0.09 meV per spin, where those energies span 13 meV per spin.", "All of one atom's couplings add up to: Ni1 −0.67, Ni2 +19.4 meV.", "Cooled in UppASD, the model ends in a spiral or canted state, 0.25 meV per spin below this order. That gain is 3.7% of the cooled state's energy. In that state the Ni1–Ni1 pairs at 5.85 Å that are parallel in this order have a mean cosine of −0.53, and the Ni1–Ni2 pairs at 6.37 Å that are parallel in this order have a mean cosine of +0.48.", "In a classical Monte Carlo (UppASD) the cooled state orders at 30 K, against 71 K in mean field. Since that state isn't the collinear order that was calculated, neither of its temperatures is given as a value.", "With the same couplings, quantum spins that all had one S would have mean-field and Curie–Weiss temperatures (S + 1)/S times as large as these classical ones. But the model's moments differ in size, and if the real spins do too, no such factor holds.", "The remaining notes are on the crystal's structure and ground state.", "The magnetic order is undecided, since the lowest states are too close to rank with confidence."]}, "run_times": {"this_property": ["r²SCAN+U single point, 24 runs (spin-polarised): from 18 s (24 atoms, 75 k-points) to 1.8 min (48 atoms, 40 k-points) on 16 vCPUs, summing to 27 min.", "UppASD, classical Heisenberg Monte Carlo temperature scan with the model's ground state (3 spins and 17 couplings per cell, supercells of some thousands of spins): 43 s on 16 vCPUs (AMD EPYC).", "Together these used 7.3 vCPU-hours."]}}